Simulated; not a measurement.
{"formula": "AgCuPSe4", "space_group": "I-4", "property": "surface energy and work function", "of": {"face": "(1 0 0)", "termination": "Se, with Se at 0.20 Å and AgCuP at 1.47 Å beneath it as cut"}, "method": {"name": "r²SCAN+rVV10 on a slab", "program": "dft", "known_error": "In our r²SCAN tests, work functions were 0.2 eV too low on average and up to 0.7 (37 faces of 16 crystals), and five elements' mean surface energies within 21% of measurement; compounds' are untested."}, "notes": ["The surface stress is rough: in our test on one face of a metal, it went from 0.8 to 1.9 N/m with the mesh and the thickness.", "The cut parts a slightly buckled plane of atoms, and a face that ends in the whole plane can have very different values.", "The cut breaks 3.6 Ag–Se (2.61 Å) and 3.6 Cu–Se (2.36 Å) bonds per nm², for the two new faces together.", "The slab is bare and stoichiometric. A learned potential (PET-OMat) chose its cut and starting positions, from which r²SCAN+rVV10 relaxed it. A reconstruction may have been missed, and no other thickness was tried."], "caution": "Some of these results are doubtful; see the notes after them.", "structure": {"cell": {"a": 6.094, "c": 9.164}, "sites": [["Ag", "2a", 0, 0, 0], ["Cu", "2b", 0, 0, 0.5], ["P", "2c", 0, 0.5, 0.25], ["Se", "8g", 0.2092, 0.2585, 0.3672]], "relaxed_in": "r²SCAN+rVV10", "starting_structure": "a calculated one from the Alexandria database", "slab": {"atoms": 28, "thickness_A": 12.2, "surface_cell": {"a": 6.09, "b": 9.16, "gamma": 90.0}}}, "values": {"surface_energy_J_per_m2": 0.28, "work_function_eV": 5.28, "tensile_surface_stress_averaged_over_directions_N_per_m": 0.1, "outer_atoms_move_out_from_slab_middle_A": {"Se": -0.34}}, "ground_state": {"method": "r²SCAN+rVV10", "program": "dft", "energy_above_hull_meV_per_atom": 45, "magnetic_order": "none"}, "notes_on_the_results": {"notes": ["Relaxing moves Se atoms by up to 1.3 Å, so the values are of a face that has rearranged, and may no longer end as it was cut.", "The atoms of so soft a crystal can stay where the learned potential left them, with forces under the limit, so the outer atoms' moves are unsure."]}, "run_times": {"this_property": ["The learned potential PET-OMat, first guess at the structure, which DFT may not use (7 atoms): 10 s on 4 vCPUs (Intel Xeon).", "The learned potential PET-OMat, screening and relaxations of candidate slabs, 3 runs (at most 96 atoms): from 70 s (1 face) to 4.7 min (13 faces) on 16 vCPUs, summing to 7.1 min.", "r²SCAN+rVV10 relaxation in a fixed cell, 6 runs (cell with vacuum): from 57 s (21 atoms, 36 k-points, 9 steps) to 3.5 min (42 atoms, 24 k-points, 10 steps) on 16 vCPUs (AMD EPYC), summing to 12 min.", "r²SCAN+rVV10 single point, 11 runs: from 33 s (7 atoms, 1,053 k-points) to 2.0 min (42 atoms, 45 k-points, cell with vacuum) on 16 vCPUs (AMD EPYC), summing to 13 min.", "Together these used 8.7 vCPU-hours.", "These runs were for 6 cuts of its faces together."]}}